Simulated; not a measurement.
{"formula": "Y2Ge2O7", "space_group": "P-1", "property": "orbital make-up of the electronic states", "method": {"name": "r²SCAN, with Löwdin's projections of the states", "program": "our DFT code", "known_error": "In our tests on 61 crystals, our DFT code and VASP agreed within 0.05 eV on a centre and 1 point on a share nine times in ten, but another choice of orbitals often changes a share by 10 to 60% of itself, and typically moves a centre by 0.1 eV, or by 0.3 for an early metal's d and 0.7 for a metal's p."}, "notes": ["Our DFT code projects the states on free atoms' orbitals, made orthogonal by Löwdin's method, and our own script averages over energy, so counts and shares are approximate.", "A shell's centre is the mean energy of the middle 80% of its filled states, over all its element's atoms, and its marks are the means around their 10% and 90% points. Its count includes its share of the bonds, so a formally empty shell has one too.", "What a shell has below the lowest energy that is counted, as in the 2s bands of N, O and F, is left out, so its count can be short.", "Energies are from the valence-band top, and states are counted down to −12 eV, or −17 for Ge 4s. A shell may have gaps between its marks, so its centre is a mean and needn't be a level. Weight in a distant band can pull a mark far out, and the centre too.", "The shares of the highest filled and the lowest empty state are means over any states that are degenerate with them. Those within 0.3 eV can differ, since a flatter band nearby can outweigh that state.", "The d shell of Y is wide enough to take in part of the neighbours' states, so its weight in the filled states can be too high.", "The remaining notes are on the crystal's structure and ground state.", "The gap in r²SCAN is typically 20 to 30% too narrow, by our tests."], "caution": "Some of these results are doubtful; see the notes after them.", "structure": {"cell": {"a": 6.802, "b": 6.848, "c": 12.171, "alpha": 94.57, "beta": 90.49, "gamma": 92.72}, "sites": [["Y", "2i", 0.0434, 0.1449, 0.3592], ["Y", "2i", 0.1892, 0.6722, 0.8841], ["Y", "2i", 0.261, 0.3438, 0.6303], ["Y", "2i", 0.3157, 0.0396, 0.1128], ["Ge", "2i", 0.1572, 0.1569, 0.8857], ["Ge", "2i", 0.2513, 0.6418, 0.4084], ["Ge", "2i", 0.306, 0.514, 0.1657], ["Ge", "2i", 0.4222, 0.8426, 0.6303], ["O", "2i", 0.0112, 0.0013, 0.1911], ["O", "2i", 0.0627, 0.8042, 0.4161], ["O", "2i", 0.0862, 0.2246, 0.0197], ["O", "2i", 0.0962, 0.4076, 0.225], ["O", "2i", 0.1798, 0.417, 0.456], ["O", "2i", 0.2287, 0.3564, 0.8156], ["O", "2i", 0.2511, 0.6771, 0.6871], ["O", "2i", 0.2587, 0.0257, 0.6164], ["O", "2i", 0.2703, 0.6974, 0.0775], ["O", "2i", 0.3437, 0.9928, 0.9145], ["O", "2i", 0.3582, 0.0888, 0.3039], ["O", "2i", 0.4118, 0.6325, 0.2941], ["O", "2i", 0.4595, 0.7294, 0.4956], ["O", "2i", 0.4694, 0.3389, 0.1204]], "relaxed_in": "r²SCAN", "starting_structure": "a calculated one from the Alexandria database"}, "values": {"filled_shells": {"Y 4d": {"electrons_per_atom": 1.1, "centre_eV": -2.78, "lower_mark_eV": -5.1, "upper_mark_eV": -1.1}, "Ge 4s": {"electrons_per_atom": 0.5, "centre_eV": -6.86, "lower_mark_eV": -8.1, "upper_mark_eV": -5.3}, "Ge 4p": {"electrons_per_atom": 1.0, "centre_eV": -3.95, "lower_mark_eV": -5.1, "upper_mark_eV": -2.3}, "O 2p": {"electrons_per_atom": 5.0, "centre_eV": -2.28, "lower_mark_eV": -5.1, "upper_mark_eV": -0.6}}, "shares_within_0.3_eV_of_the_valence_band_top_percent": {"O 2p": 96, "Y 4d": 1, "Ge 4p": 1, "the rest": 2}, "shares_within_0.3_eV_of_the_conduction_band_bottom_percent": {"Ge 4s": 24, "O 2p": 15, "Y 4d": 3, "Ge 4p": 2, "the rest": 56}, "shares_of_the_highest_filled_state_percent": {"O 2p": 97, "Y 4d": 1, "the rest": 1}, "shares_of_the_lowest_empty_state_percent": {"Ge 4s": 23, "O 2p": 12, "Y 4d": 2, "Ge 4p": 2, "the rest": 61}}, "ground_state": {"method": "r²SCAN", "program": "our DFT code", "energy_above_hull_meV_per_atom": 30, "magnetic_order": "none"}, "notes_on_the_results": {"notes": ["The rest of the states lies in shells that aren't named, such as most elements' outer s, or in no orbital, as between the atoms. At the conduction-band bottom it is so large that the named shells are a poor description. Most metals' empty p shells aren't projected on, so their neighbours' counts and shares take in part of that weight.", "The remaining notes are on the crystal's structure and ground state.", "The crystal lies 30 meV per atom above another structure of this formula, one from the Materials Project in space group Fd-3m.", "Another structure of this formula, a measured one (COD 2016209) in space group P4_32_12, lies 22 meV per atom below the crystal."]}, "run_times": {"this_property": ["Our DFT code, r²SCAN single point with density of states (44 atoms, 48 k-points, 320-point k-mesh for the density of states): 3.9 min on 16 vCPUs (AMD EPYC)."]}}